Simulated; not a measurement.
{"formula": "Ba2Cu2O5", "space_group": "Pna2_1", "property": "large polarons", "method": {"name": "r²SCAN, by Fröhlich's model and Feynman's solution of it, from the band masses, the Born charges and the vibrations at Γ", "program": "dft", "known_error": "In our tests on six simple semiconductors and halides, the electrons' coupling lay within 20% of the value that follows from measurements in five (listed by Devreese, arXiv:cond-mat/0004497) and was half of it in CuCl (whose measured phonon we took from memory), and holes, edges of d or f bands and compounds of Pb, Bi or Po weren't tested."}, "notes": ["Masses are in electron masses, at the polar phonons' energy from each band edge, and α is the Fröhlich coupling. The model leaves out short-range forces, which can trap a carrier whatever its α.", "Here k is in the reciprocal vectors of the cell that is given.", "The remaining notes are on the crystal's structure and ground state.", "In our tests on oxides and fluorides of Cu or Ag that is beyond divalent, the gap in r²SCAN was typically 45 to 65% narrower than HSE06's, which may itself be too wide."], "caution": "Some of these results are doubtful; see the notes after them.", "structure": {"cell": {"a": 10.596, "b": 4.125, "c": 13.91}, "sites": [["Ba", "4a", 0.0434, 0.1818, 0], ["Ba", "4a", 0.2088, 0.171, 0.3227], ["Cu", "4a", 0.0126, 0.3406, 0.708], ["Cu", "4a", 0.2346, 0.1569, 0.6188], ["O", "4a", 0.044, 0.6642, 0.331], ["O", "4a", 0.0819, 0.3274, 0.5865], ["O", "4a", 0.1255, 0.4425, 0.1624], ["O", "4a", 0.164, 0.1617, 0.7405], ["O", "4a", 0.2085, 0.672, 0.9964]], "relaxed_in": "r²SCAN", "starting_structure": "a calculated one from the Materials Project"}, "values": {"electron_frohlich_coupling": null, "electron_polaron_binding_meV": null, "electron_polaron_mass_m_e": null, "hole_frohlich_coupling": null, "hole_polaron_binding_meV": null, "hole_polaron_mass_m_e": null, "mean_longitudinal_polar_phonon_meV": 34}, "ground_state": {"method": "r²SCAN", "program": "dft", "energy_above_hull_meV_per_atom": 28, "magnetic_order": "none"}, "notes_on_the_results": {"notes": ["ε∞ is 5.14 and ε₀ is 11.3, and 1/ε∞ − 1/ε₀, as a mean over directions, is 0.110. The longitudinal polar modes that screen most lie between 19 and 82 meV. One mean stands for them only roughly.", "Electrons, at Γ: their bands are flat in some direction, so they have no mass, and the model doesn't apply.", "Holes, at the zone-boundary point k = (0.5, 0, 0): the conductivity mass is 0.37, and α uses ⟨√m⟩² = 11, over 2 bands. Summed over the polar modes, α is 7.29, and with a mean phonon of 34 meV the length √(ħ/2mω) is 3.2 Å. The polaron is bound by 288 meV, and its mass is 0.57. With the band's anisotropy, the coupling is taken to add to the polaron's mass as α = 2.20 would in a round band. The bands' mixing, which is left out, would make the polaron heavier. By direction and band, the masses run from about 4.0 to 67 or more, so one mass stands for them only roughly. The polaron's binding and mass are unsure, since so strongly coupled a carrier may well trap itself and hop, which a large polaron's model doesn't describe. None of these numbers for the holes counts as a value, since in some directions their band turns back short of the energy at which its mass is fitted, which can make the conductivity mass several times too light.", "With so narrow a calculated gap, ε∞ and a light band's mass can be far off, and the polarons' values with them.", "The remaining notes are on the crystal's structure and ground state.", "Learned potentials relaxed some other structures of this formula and put them higher, and DFT didn't calculate them, so one may still be lower."]}, "run_times": {"this_property": ["r²SCAN DFPT Γ-point phonons, permittivity and Born charges with their ground state (36 atoms, 48 k-points, further k-points of its own for the field's response): 4.2 min on 16 vCPUs (AMD EPYC).", "r²SCAN single point with band energies, 4 runs (36 atoms, 20 k-points): from 17 s (bands at 10 k-points) to 63 s (bands at 56 k-points) on 16 vCPUs, summing to 2.4 min.", "Together these used 1.8 vCPU-hours."]}}